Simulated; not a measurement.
{"formula": "Tb(NO3)3", "space_group": "P2_1/c", "property": "one free layer's structure and bands, and the energy to peel it off the crystal", "method": {"name": "r²SCAN+rVV10, with HSE06 for the gap that is marked so", "program": "our DFT code", "known_error": "In our tests its exfoliation energies lay within the wide scatter of measurements for three crystals and 35% under the one measurement for a fourth, the gaps of 11 monolayers were on average a fifth narrower than tunnelling spectra give on a substrate (which itself narrows them), and the ionisation energies of three dichalcogenides were within 0.15 eV of the usual values on a substrate, so that with the narrow gaps their affinities came out 0.4 to 0.6 eV too large, while wide-gap BN's ionisation energy was 1.5 eV too small. Those tests were all without HSE06."}, "notes": ["The band edges leave out the 4f levels of Tb, which may really lie in the gap and set the ionisation energy or the affinity.", "The layer's values leave out spin–orbit coupling.", "The shortest contact between the crystal's layers is O–O.", "The layer was relaxed with about 14 Å of vacuum between its images, keeping its symmetry, and wasn't tested for distortions or unstable vibrations. Its cell is converged to about 0.3% by its stress, with any steps made between relaxations in fixed cells.", "The space group and the ground state are the bulk crystal's, as are the sizes of the errors in the later notes, though their warnings about the method hold for the layer too.", "The remaining notes are on the crystal's structure and ground state.", "Tb is calculated as trivalent, with its 4f electrons held in the core, so their moment and levels are left out. Its PAW file is pslibrary's, regenerated with an added f projector that was set by agreement with VASP.", "Tb's filled 4f level can really lie above the anions' bands, and narrow the gap greatly.", "The gap in r²SCAN+rVV10 is usually too narrow, unless a real 4f level lies inside it."], "caution": "Some of these results are doubtful; see the notes after them.", "values": {"exfoliation_energy_meV_per_Å2": 15.3, "exfoliation_energy_meV_per_atom": 17, "layer_band_gap_eV": 3.91, "layer_gap_is_direct": true, "layer_valence_top_at": "Γ", "layer_conduction_bottom_at": "Γ", "layer_band_gap_hse06_eV": 5.37, "layer_ionisation_energy_eV": 8.6, "layer_electron_affinity_eV": 4.68, "layer_magnetic_order_without_4f_moments": "none", "layer_thickness_between_outermost_nuclei_Å": 9.56, "layer_strain_when_freed_percent": 0.0, "layer_spacing_in_the_crystal_Å": 10.85, "shortest_contact_between_layers_Å": 2.92}, "structure": {"free_layer": {"layer_group_in_its_standard_setting": "p2_1/b11", "cell": {"a": 6.116, "b": 9.584, "gamma": 90.0}, "columns": ["element", "x", "y", "height_Å"], "atoms": [["Tb", 0.1819, 0.8053, -2.579], ["Tb", 0.3181, 0.3053, -2.579], ["Tb", 0.6818, 0.6947, 2.579], ["Tb", 0.8182, 0.1947, 2.579], ["N", 0.205, 0.0582, -4.154], ["N", 0.295, 0.5582, -4.154], ["N", 0.7322, 0.8288, -3.125], ["N", 0.7678, 0.3288, -3.125], ["N", 0.1083, 0.3293, -0.071], ["N", 0.3917, 0.8293, -0.071], ["N", 0.6083, 0.1707, 0.071], ["N", 0.8917, 0.6707, 0.071], ["N", 0.2322, 0.6712, 3.125], ["N", 0.2678, 0.1712, 3.125], ["N", 0.705, 0.4418, 4.154], ["N", 0.795, 0.9418, 4.154], ["O", 0.2448, 0.1646, -4.782], ["O", 0.2552, 0.6646, -4.782], ["O", 0.1457, 0.9457, -4.645], ["O", 0.3543, 0.4457, -4.645], ["O", 0.6582, 0.2322, -3.633], ["O", 0.8418, 0.7322, -3.633], ["O", 0.5353, 0.8425, -3.398], ["O", 0.9647, 0.3425, -3.398], ["O", 0.2275, 0.0615, -2.864], ["O", 0.2725, 0.5615, -2.864], ["O", 0.6737, 0.4132, -2.354], ["O", 0.8263, 0.9132, -2.354], ["O", 0.5317, 0.1642, -1.073], ["O", 0.9683, 0.6642, -1.073], ["O", 0.0653, 0.2288, -0.842], ["O", 0.4347, 0.7288, -0.842], ["O", 0.233, 0.4228, -0.499], ["O", 0.267, 0.9228, -0.499], ["O", 0.733, 0.0772, 0.499], ["O", 0.767, 0.5772, 0.499], ["O", 0.5653, 0.2712, 0.842], ["O", 0.9347, 0.7712, 0.842], ["O", 0.0317, 0.3358, 1.073], ["O", 0.4683, 0.8358, 1.073], ["O", 0.1737, 0.0868, 2.354], ["O", 0.3263, 0.5868, 2.354], ["O", 0.7275, 0.4385, 2.864], ["O", 0.7725, 0.9385, 2.864], ["O", 0.0353, 0.6575, 3.398], ["O", 0.4647, 0.1575, 3.398], ["O", 0.1582, 0.2678, 3.633], ["O", 0.3418, 0.7678, 3.633], ["O", 0.6457, 0.5543, 4.645], ["O", 0.8543, 0.0543, 4.645], ["O", 0.7448, 0.3354, 4.782], ["O", 0.7552, 0.8354, 4.782]], "relaxed_in": "r²SCAN+rVV10"}, "bulk_crystal": {"cell": {"a": 10.869, "b": 6.116, "c": 9.584, "beta": 93.12}, "sites": [["Tb", "4e", 0.2381, 0.1782, 0.2109], ["N", "4e", 0.0073, 0.1118, 0.6715], ["N", "4e", 0.2897, 0.7291, 0.1944], ["N", "4e", 0.3845, 0.2144, 0.9689], ["O", "4e", 0.0471, 0.2364, 0.5805], ["O", "4e", 0.0778, 0.0698, 0.777], ["O", "4e", 0.0978, 0.5345, 0.8422], ["O", "4e", 0.2224, 0.6788, 0.601], ["O", "4e", 0.2655, 0.2299, 0.9564], ["O", "4e", 0.3148, 0.5317, 0.1864], ["O", "4e", 0.3327, 0.6585, 0.7944], ["O", "4e", 0.4296, 0.1546, 0.0841], ["O", "4e", 0.4432, 0.2391, 0.3677]], "relaxed_in": "r²SCAN+rVV10", "starting_structure": "a calculated one from the Materials Project"}}, "ground_state": {"method": "r²SCAN+rVV10", "program": "our DFT code", "energy_above_hull_meV_per_atom": 0, "magnetic_order_without_4f_moments": "none"}, "notes_on_the_results": {"notes": ["Where the edges lie is less sure than the gap, since other valleys may come close.", "In HSE06, by our DFT code, at the same positions and without spin–orbit coupling, the layer's gap is 5.37 eV, direct or nearly so. The nitrate ion also absorbs light near 4.1 eV, by an excitation within the ion, which a band gap leaves out (in water at 303 nm: Holliman et al., 2017, Sci. Rep. 7, 11105). The crystal's gap in HSE06 is 5.35 eV."]}, "run_times": {"this_property": ["Our DFT code, r²SCAN+rVV10 single point, 12 runs (52 atoms): from 12 s to 27 s (both of those: 36 k-points) on 16 vCPUs, summing to 3.2 min.", "Our DFT code, r²SCAN+rVV10 relaxation in a fixed cell, 3 runs (52 atoms, 12 k-points, cell with vacuum): from 33 s to 36 s (both of those: 7 steps) on 16 vCPUs (AMD EPYC), summing to 1.7 min.", "Our DFT code, r²SCAN+rVV10 single point with band energies, 2 runs (52 atoms, 12 k-points, cell with vacuum): 40 s (bands at 22 k-points) and 47 s (bands at 34 k-points) on 16 vCPUs (AMD EPYC).", "Our DFT code, HSE06 single point with band energies (52 atoms, 6 k-points, bands at 1 k-point, cell with vacuum): 13 min on 32 vCPUs (AMD EPYC).", "Our DFT code, HSE06 single point (52 atoms, 12 k-points): 4.7 min on 16 vCPUs (AMD EPYC).", "Together these used 9.9 vCPU-hours."]}}